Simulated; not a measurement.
{"formula": "Zr5Sn3C", "space_group": "P6_3/mcm", "property": "Mössbauer parameters", "of": {"nucleus": "119Sn"}, "method": {"name": "r²SCAN", "program": "dft", "known_error": "In our tests its isomer shifts missed 27 measured ones by 0.12 mm/s on average, and its splittings were typically a quarter off, and too large for tin(II)."}, "notes": ["The parameters are for atoms at rest. Velocities are for the γ ray of 23.87 keV. The splitting has the sign of eQVzz, for the excited level's tabulated quadrupole moment Q of −132 mb (Stone, IAEA, INDC(NDS)-0833, 2021).", "The isomer shift is against CaSnO₃ or SnO₂, from the density at the nucleus by a straight line that is fitted to the measured shifts of 27 sites. How well it ranks similar crystals hasn't been tested.", "Spin–orbit coupling is left out, which can move the gradients at and beside Sn. In our tests it moved some heavy elements' by next to nothing, and Bi's in Bi₂Se₃ by over half."], "structure": {"cell": {"a": 8.482, "c": 5.848}, "sites": [["Zr", "4d", "1/3", "2/3", 0], ["Zr", "6g", 0.2191, 0, 0.25], ["Sn", "6g", 0.5959, 0, 0.25], ["C", "2b", 0, 0, 0]], "relaxed_in": "r²SCAN", "starting_structure": "a measured one from the Crystallography Open Database"}, "values": {"sites": {"Sn": {"isomer_shift_mm_per_s": 1.73, "quadrupole_splitting_mm_per_s": 1.39, "Vzz_1e21_V_per_m2": -15.3, "asymmetry": 0.78, "Vzz_axis": "at right angles to c"}}}, "ground_state": {"method": "r²SCAN", "program": "dft", "energy_above_hull_meV_per_atom": 0, "magnetic_order": "none"}, "notes_on_the_results": {"notes": ["By Löwdin's projections, Sn's valence shell holds 1.33 s and 3.14 p electrons, of which the p orbital along the axis of Vzz holds 1.13 electrons, and the two across it 1.01 each on average. These counts move charge from anions to cations, so they compare only between sites with like neighbours, and to about 0.03 electron. In our tests an imbalance of under 0.2 electron followed the gradient poorly. In a few test crystals an s electron was worth about +3.6 mm/s of shift, and a p electron −0.4."]}, "run_times": {"this_property": ["r²SCAN single point with electric field gradients, 2 runs (18 atoms): 9 s (704 k-points) and 10 s (324 k-points) on 16 vCPUs (AMD EPYC).", "r²SCAN single point (18 atoms, 324 k-points): 15 s on 16 vCPUs (AMD EPYC).", "Together these used 9.1 vCPU-minutes."]}}